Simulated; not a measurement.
{"formula": "SnTe2Se6", "space_group": "C2/m", "property": "phonon spectrum", "method": {"name": "harmonic phonons by finite displacements in r²SCAN+rVV10", "program": "The DFT code for the forces and phonopy 4.13 for the interpolation, with our own scripts for the force constants and sums", "known_error": "In our tests of r²SCAN on insulators without moments, the highest optical frequency at Γ, without any longitudinal shift, was typically 1.3% from the measured one (91 crystals) and the entropy at 298 K 1.2% (62), with nine in ten within about 6 and 4%, but one soft polar mode was 30% too low."}, "notes": ["The force constants are from frozen waves at 6 distinct wavevectors, on a superlattice that is at least 7 Å across.", "The LO–TO splitting is from Born charges and ε∞ found by perturbation theory with r²SCAN.", "The optical frequencies at Γ are without the shift of the longitudinal modes.", "The sums over the modes are given whether or not the crystal survives to each temperature, and leave out anharmonicity and thermal expansion.", "An instability between the calculated wavevectors could be missed, as could a weak one to a uniform strain.", "The Debye temperature is that of a Debye spectrum with the same mean frequency, and can lie far from the usual one, which rests on the sound waves.", "The dispersion's lines are in the reciprocal axes of the conventional cell, and run from Γ up to the wave that doubles the primitive cell. A point with * is interpolated, which is least sure for the lowest branches, and can make a real mode imaginary. At ζ = 0 the longitudinal modes have their shift for that direction. On a superlattice under 10 Å across, a low mode with * can be off by half or more, as one was in our test of HfVGe. Here the interpolation may well make the lowest modes too soft.", "Wavevectors q are in the reciprocal axes of the conventional cell.", "The values leave out spin–orbit coupling."], "caution": "Some of these results are doubtful; see the notes after them.", "structure": {"cell": {"a": 16.757, "b": 3.902, "c": 7.707, "beta": 102.26}, "sites": [["Sn", "2a", 0, 0, 0], ["Te", "4i", 0.3341, 0, 0.6674], ["Se", "4i", 0.1657, 0, 0.0696], ["Se", "4i", 0.1604, 0, 0.5912], ["Se", "4i", 0.504, 0, 0.7532]], "relaxed_in": "r²SCAN+rVV10", "starting_structure": "a calculated one from the Alexandria database"}, "values": {"has_imaginary_modes": false, "highest_frequency_cm-1": 242, "optical_frequencies_at_gamma_cm-1": [47, 50, 55, 62, 65, 75, 83, 87, 102, 111, 114, 134, 137, 141, 145, 150, 154, 159, 164, 169, 173, 202, 206, 237], "highest_longitudinal_frequency_at_gamma_cm-1": 242, "frequencies_at_zone_boundary_cm-1": {"q = (1, 0, 1/2)": [21, 21, 41, 44, 50, 54, 60, 62, 69, 82, 89, 105, 113, 113, 135, 136, 140, 144, 149, 153, 157, 164, 171, 172, 206, 210, 242], "q = (0, 0, 1/2)": [28, 30, 36, 37, 53, 58, 60, 61, 65, 71, 102, 113, 115, 119, 136, 139, 142, 145, 155, 158, 162, 162, 183, 183, 206, 218, 223], "q = (1, 0, 0)": [28, 28, 36, 40, 56, 57, 62, 64, 67, 73, 105, 111, 114, 119, 134, 137, 141, 146, 155, 159, 161, 164, 184, 187, 212, 215, 221], "q = (1/2, 1/2, 0)": [49, 51, 57, 59, 69, 72, 82, 87, 89, 97, 105, 108, 120, 128, 130, 136, 137, 146, 147, 148, 156, 158, 163, 168, 194, 201, 214], "q = (1/2, 1/2, 1/2)": [52, 53, 57, 57, 70, 75, 83, 86, 90, 95, 105, 109, 122, 123, 132, 139, 141, 145, 149, 149, 155, 157, 163, 167, 190, 199, 208]}, "dispersion_cm-1": {"(ζ, 0, 0)": {"ζ = 0": [0, 0, 0, 47, 50, 55, 62, 65, 75, 83, 94, 102, 113, 134, 137, 141, 145, 150, 154, 159, 164, 168, 173, 175, 202, 206, 240], "ζ = 1/2*": [13, 20, 30, 38, 51, 55, 60, 70, 73, 81, 92, 110, 112, 131, 134, 141, 141, 145, 155, 158, 163, 165, 179, 185, 202, 209, 234], "ζ = 1": [28, 28, 36, 40, 56, 57, 62, 64, 67, 73, 105, 111, 114, 119, 134, 137, 141, 146, 155, 159, 161, 164, 184, 187, 212, 215, 221]}, "(0, ζ, 0)": {"ζ = 0": [0, 0, 0, 47, 50, 55, 62, 65, 83, 87, 102, 111, 113, 133, 136, 137, 141, 150, 154, 159, 164, 169, 173, 192, 202, 206, 237], "ζ = 1/2*": [47, 51, 57, 60, 70, 76, 76, 89, 90, 97, 104, 107, 118, 129, 131, 135, 139, 142, 147, 151, 157, 158, 161, 171, 189, 209, 209], "ζ = 1": [28, 28, 36, 40, 56, 57, 62, 64, 67, 73, 105, 111, 114, 119, 134, 137, 141, 146, 155, 159, 161, 164, 184, 187, 212, 215, 221]}, "(0, 0, ζ)": {"ζ = 0": [0, 0, 0, 47, 50, 55, 62, 65, 75, 83, 94, 102, 113, 134, 137, 141, 145, 150, 154, 159, 162, 164, 173, 174, 202, 206, 239], "ζ = 1/4*": [13, 19, 33, 40, 49, 56, 57, 69, 69, 80, 94, 109, 113, 130, 135, 140, 145, 145, 154, 159, 161, 163, 177, 182, 204, 208, 234], "ζ = 1/2": [28, 30, 36, 37, 53, 58, 60, 61, 65, 71, 102, 113, 115, 119, 136, 139, 142, 145, 155, 158, 162, 162, 183, 183, 206, 218, 223]}}, "density_of_states": {"bin_width_cm-1": 20, "percent_of_modes": [1, 4, 12, 9, 11, 12, 13, 16, 8, 7, 6, 1, 0]}, "mean_frequency_cm-1": 120, "mean_frequency_by_element_cm-1": {"Sn": 123, "Te": 109, "Se": 124}, "debye_temperature_of_the_mean_frequency_K": 231, "widest_gap_cm-1": 0, "zero_point_energy_meV_per_atom": 22.4, "vibrational_free_energy_meV_per_atom": {"50 K": 21, "100 K": 15, "200 K": -12, "298 K": -50, "600 K": -210, "1000 K": -483}, "vibrational_entropy_J_per_K_mol_atoms": {"50 K": 6.7, "100 K": 17.4, "200 K": 32.3, "298 K": 41.8, "600 K": 58.9, "1000 K": 71.6}, "isochoric_heat_capacity_J_per_K_mol_atoms": {"50 K": 11.1, "100 K": 19.2, "200 K": 23.2, "298 K": 24.1, "600 K": 24.7, "1000 K": 24.9}, "isochoric_specific_heat_at_298_K_J_per_g_K": 0.256, "mean_on_site_force_constant_N_per_m": {"Sn": 133, "Te": 116, "Se": 80}, "rms_displacement_along_one_axis_at_298_K_Å": null, "rms_displacement_along_one_axis_at_0_K_Å": null, "rms_displacement_by_axis_at_298_K_Å": null}, "ground_state": {"method": "r²SCAN+rVV10", "program": "dft", "energy_above_hull_meV_per_atom": 14, "magnetic_order": "none"}, "notes_on_the_results": {"notes": ["No mode is imaginary at the wavevectors that were calculated. Between them the interpolation dips to 5i cm⁻¹ in a few modes, which is probably its own error. Calculated directly at q = (1/4, 0, 1/8), where it gave 5i, the lowest mode is 11 cm⁻¹.", "The zone's boundary is listed only where a wave doubles the cell. The softest mode there has 53% of its kinetic energy on Se, 32% on Te and 16% on Sn.", "The spectrum has no gap wider than 6 cm⁻¹.", "The displacements are unsettled and may be far off, and the sums at 50 to 200 K are less sure than the rest, since they rest on the longest waves, which the interpolation makes too soft.", "The remaining notes are on the crystal's structure and ground state.", "In r²SCAN+rVV10, a gap as narrow as this crystal's is often half the real one, or less."]}, "run_times": {"this_property": ["r²SCAN+rVV10 single point, 91 runs: from 15 s (9 atoms, 256 k-points) to 4.4 min (72 atoms, 45 k-points) on 16 vCPUs (AMD EPYC), summing to 79 min.", "r²SCAN DFPT permittivity and Born charges with their ground state (9 atoms, 160 k-points, further k-points of its own for the field's response): 77 s on 16 vCPUs (AMD EPYC).", "phonopy, phonon spectrum and thermal properties from given force constants (9 atoms): 2 s on 4 vCPUs (AMD EPYC).", "phonopy, phonon density of states from given force constants (9 atoms): 2 s on 4 vCPUs (AMD EPYC).", "phonopy, phonon dispersion from given force constants (9 atoms): 2 s on 4 vCPUs (AMD EPYC).", "Together these used 21 vCPU-hours."]}}